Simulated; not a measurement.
{"formula": "PdInTeO6", "space_group": "P4_2nm", "property": "a calculation that gave no result", "of": {"calculation": "magnetocrystalline anisotropy", "settings": {"functional": "r2SCAN", "self-consistent": false}}, "method": {"name": "magnetocrystalline anisotropy, for the crystal as relaxed in r²SCAN", "program": "dft"}, "notes": ["The remaining notes are on the crystal's structure and ground state.", "Without a U, r²SCAN can turn an insulating oxide or halide with moments into a metal.", "r²SCAN can give a metal moments that are too large, or that the real one lacks, and can choose the wrong order."], "caution": "The crystal's structure or ground state is in some doubt; see the notes after the results.", "structure": {"cell": {"a": 4.741, "c": 9.567}, "sites": [["Pd", "2a", 0, 0, 0], ["In", "2a", 0, 0, 0.331], ["Te", "2a", 0, 0, 0.6648], ["O", "4c", 0.1842, 0.1842, 0.8212], ["O", "4c", 0.1908, 0.1908, 0.5113], ["O", "4c", 0.2097, 0.2097, 0.1639]], "relaxed_in": "r²SCAN", "starting_structure": "a calculated one from the Alexandria database"}, "ground_state": {"method": "r²SCAN", "program": "dft", "energy_above_hull_meV_per_atom": 66, "magnetic_order": "ferromagnetic", "kind_of_order_is_decided_in_this_method": false}, "notes_on_the_results": {"notes": ["The anisotropy is not settled, since the spins' response to spin–orbit coupling could not be solved.", "The remaining notes are on the crystal's structure and ground state.", "The magnetic order is undecided, since the lowest states are too close to rank with confidence."]}, "run_times": {"this_calculation": ["r²SCAN single point with force-theorem magnetic anisotropy, stopped by an error (18 atoms, 216 k-points, spin-polarised): 61 s on 16 vCPUs (AMD EPYC)."]}}